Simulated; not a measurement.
{"formula": "Rb2LaYS4", "space_group": "P2/m", "property": "electric field gradients and quadrupole couplings", "method": {"name": "r²SCAN+rVV10", "program": "dft", "known_error": "In our tests on 74 crystals, 83 quadrupole couplings of various elements lay typically 10% from the measured ones, and within 25% four times in five, though small ones can be far off."}, "notes": ["The gradients are for atoms at rest. Vzz is the tensor's principal value of largest size. A coupling is the size of eQVzz/h, for the isotope's tabulated quadrupole moment Q (Stone, IAEA, INDC(NDS)-0833, 2021). A site's number counts its element's sites in the structure's order.", "The remaining notes are on the crystal's structure and ground state.", "The gap in r²SCAN+rVV10 is typically 20 to 30% too narrow, by our tests."], "structure": {"cell": {"a": 7.231, "b": 4.17, "c": 7.98, "beta": 107.51}, "sites": [["Rb", "1a", 0, 0, 0], ["Rb", "1e", 0.5, 0.5, 0], ["La", "1f", 0, 0.5, 0.5], ["Y", "1g", 0.5, 0, 0.5], ["S", "2m", 0.2449, 0, 0.6993], ["S", "2n", 0.2788, 0.5, 0.3047]], "relaxed_in": "r²SCAN+rVV10", "starting_structure": "a calculated one from the Alexandria database"}, "values": {"sites": {"Rb1": {"Vzz_1e21_V_per_m2": -5.11, "asymmetry": 0.12, "isotope": "87Rb", "quadrupole_coupling_size_MHz": 16.5, "highest_NQR_line_MHz": 8.26}, "Rb2": {"Vzz_1e21_V_per_m2": -6.32, "asymmetry": 0.13, "isotope": "87Rb", "quadrupole_coupling_size_MHz": 20.4, "highest_NQR_line_MHz": 10.2}, "La": {"Vzz_1e21_V_per_m2": 6.83, "asymmetry": 0.38, "Vzz_axis": "at 63° to its shortest bond (to S)", "isotope": "139La", "quadrupole_coupling_size_MHz": 34.0, "highest_NQR_line_MHz": 7.18}, "Y": {"Vzz_1e21_V_per_m2": 2.53, "asymmetry": 0.02}, "S1": {"Vzz_1e21_V_per_m2": 1.54, "asymmetry": 0.63, "isotope": "33S", "quadrupole_coupling_size_MHz": 2.58, "highest_NQR_line_MHz": 1.37}, "S2": {"Vzz_1e21_V_per_m2": -1.64, "asymmetry": 0.57, "isotope": "33S", "quadrupole_coupling_size_MHz": 2.76, "highest_NQR_line_MHz": 1.45}}}, "ground_state": {"method": "r²SCAN+rVV10", "program": "dft", "energy_above_hull_meV_per_atom": 11, "magnetic_order": "none"}, "run_times": {"this_property": ["r²SCAN+rVV10 single point with electric field gradients (8 atoms, 168 k-points): 23 s on 4 vCPUs (Intel Xeon)."]}}